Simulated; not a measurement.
{"formula": "Na3Y2USe6", "space_group": "C2/m", "property": "orbital make-up of the electronic states", "method": {"name": "r²SCAN+rVV10, with Löwdin's projections of the states", "program": "our DFT code", "known_error": "In our tests on 61 crystals, our DFT code and VASP agreed within 0.05 eV on a centre and 1 point on a share nine times in ten, but another choice of orbitals often changes a share by 10 to 60% of itself, and typically moves a centre by 0.1 eV, or by 0.3 for an early metal's d and 0.7 for a metal's p."}, "notes": ["Our DFT code projects the states on free atoms' orbitals, made orthogonal by Löwdin's method, and our own script averages over energy, so counts and shares are approximate.", "A shell's centre is the mean energy of the middle 80% of its filled states, over all its element's atoms, and its marks are the means around their 10% and 90% points. Its count includes its share of the bonds, so a formally empty shell has one too.", "In reality the 5f states of U are much changed by spin–orbit coupling and by correlation, which are left out, so their figures are only a rough guide.", "The shares of the highest filled and the lowest empty state are means over any states that are degenerate with them. Those within 0.3 eV can differ, since a flatter band nearby can outweigh that state.", "The rest of the states lies in shells that aren't named, such as most elements' outer s, or in no orbital, as between the atoms. Most metals' empty p shells aren't projected on, so their neighbours' counts and shares take in part of that weight.", "The d shells of Y and U are wide enough to take in part of the neighbours' states, so their weight in the filled states can be too high.", "These states are calculated without spin–orbit coupling, which would split Se 4p.", "The remaining notes are on the crystal's structure and ground state.", "A partly filled 5f shell has several states in r²SCAN, and a calculation can end in one that is up to 0.1 eV per atom above the lowest, with another gap and another ranking of the magnetic orders.", "The ground state's moments on uranium are the spins alone, without the orbital moments that spin–orbit coupling brings. The real moments on uranium, and their order, may be quite different, or they may vanish.", "r²SCAN puts the filled 5f levels of uranium too high and the empty ones too low, so the real gap may be much wider than r²SCAN's.", "The ground state's two gaps alone don't show whether spin–orbit coupling has inverted the bands.", "With spin–orbit coupling a gap in r²SCAN+rVV10 is usually too narrow, unless the bands are inverted, so it needn't be nearer the real one than the gap without.", "r²SCAN+rVV10 can choose the wrong magnetic order, or give one to a crystal that really has none."], "caution": "The crystal's structure or ground state is in some doubt; see the notes after the results.", "values": {"filled_shells": {"Y 4d": {"electrons_per_atom": 1.8, "centre_eV": null, "lower_mark_eV": null, "upper_mark_eV": -2.9}, "U 6d": {"electrons_per_atom": 2.0, "centre_eV": null, "lower_mark_eV": null, "upper_mark_eV": -3.1}, "U 5f": {"electrons_per_atom": 3.2, "centre_eV": -0.2, "lower_mark_eV": -2.1, "upper_mark_eV": 0.0}, "Se 4p": {"electrons_per_atom": 4.8, "centre_eV": -3.54, "lower_mark_eV": -4.7, "upper_mark_eV": -2.5}}, "shares_within_0.3_eV_of_the_valence_band_top_percent": {"U 5f": 93, "Y 4d": 3, "Se 4p": 3, "the rest": 1}, "shares_within_0.3_eV_of_the_conduction_band_bottom_percent": {"Y 4d": 51, "U 6d": 26, "Se 4p": 9, "U 5f": 4, "the rest": 9}, "shares_of_the_highest_filled_state_percent": {"U 5f": 92, "Se 4p": 7}, "shares_of_the_lowest_empty_state_percent": {"Y 4d": 53, "U 6d": 30, "Se 4p": 8, "the rest": 9}, "other_spins_edge_below_the_valence_band_top_eV": 2.07, "other_spins_edge_above_the_conduction_band_bottom_eV": 0.18, "top_and_bottom_have_opposite_spins": false}, "structure": {"cell": {"a": 7.201, "b": 12.476, "c": 7.284, "beta": 109.26}, "sites": [["Na", "2a", 0, 0, 0], ["Na", "4g", 0, 0.3343, 0], ["Y", "4h", 0, 0.1668, 0.5], ["U", "2d", 0, 0.5, 0.5], ["Se", "4i", 0.238, 0, 0.7359], ["Se", "8j", 0.2489, 0.3297, 0.7354]], "relaxed_in": "r²SCAN+rVV10", "starting_structure": "a calculated one from the Alexandria database"}, "ground_state": {"method": "r²SCAN+rVV10", "program": "our DFT code", "energy_above_hull_meV_per_atom": 6, "magnetic_order": "ferromagnetic", "kind_of_order_is_decided_in_this_method": false}, "notes_on_the_results": {"notes": ["Part of Y 4d lies far down, among the s bands, which pull its lower mark down to −12.0 eV, and can pull its centre too, which comes out at −4.46 eV, so neither is given as a value.", "Part of U 6d lies far down, among the s bands, which pull its lower mark down to −13.6 eV, and can pull its centre too, which comes out at −5.12 eV, so neither is given as a value.", "Energies are from the valence-band top, and states are counted down to −12 eV, or −17 for Y 4d, U 6d and Se 4p. A shell may have gaps between its marks, so its centre is a mean and needn't be a level. Weight in a distant band can pull a mark far out, and the centre too.", "The remaining notes are on the crystal's structure and ground state.", "The magnetic order is undecided, since the lowest states are too close to rank with confidence.", "The gap depends on the order: in r²SCAN+rVV10 and on the same k-points, another state, with opposed spins and no net moment, has a gap that is 0.07 eV wider."]}, "run_times": {"this_property": ["Our DFT code, r²SCAN+rVV10 single point with density of states (12 atoms, 5×5×5 k-mesh, 800-point k-mesh for the density of states, spin-polarised): 3.4 min on 16 vCPUs (Intel Xeon)."]}}